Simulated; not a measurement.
{"formula": "CrTe2", "space_group": "P-3m1", "property": "relaxed structure and ground state", "method": {"name": "vdW-DF2", "program": "VASP 6.6.1", "in_general": "The crystal is relaxed with density functional theory in VASP, a plane-wave PAW code, using vdW-DF2, a nonlocal van der Waals functional, with spin. DFT starts from a learned potential's guess (PET-MAD or PET-OMat) where that lies near the starting structure, and from the starting structure too where the guess goes far. A few collinear magnetic orders are tried wherever a moment survives, and the relaxation keeps the starting symmetry unless such an order lowers it. All this is at 0 K, for perfectly ordered crystals, without zero-point energy, spin–orbit coupling or a Hubbard U. VASP gives the energies, forces and stresses, and our own optimiser moves the atoms and the cell, with the stress corrected for the finite cutoff.", "caveats": ["This functional's exchange is a GGA's, which makes a magnetic insulator's gap far too narrow, or closes it. In our test rev-vdW-DF2 gave NiCl₂ 1.0 eV, where HSE06 gave 4.2.", "The ground state's runs didn't search the filling of the open d or f shell, so a state of lower energy, perhaps with a gap, may have been missed."]}, "notes": ["This functional's exchange is a GGA's, which makes a magnetic insulator's gap far too narrow, or closes it. In our test rev-vdW-DF2 gave NiCl₂ 1.0 eV, where HSE06 gave 4.2."], "values": {"volume_Å3_per_atom": 29.85, "density_g_per_cm3": 5.7, "formation_energy_eV_per_atom": -0.18, "band_gap_eV": 0.0, "magnetic_order": "ferromagnetic", "net_spin_moment_μB_per_formula_unit": 2.55, "largest_atomic_spin_moment_μB": 2.84}, "structure": {"cell": {"a": 3.993, "c": 6.487}, "sites": [["Cr", "1a", 0, 0, 0], ["Te", "2d", "1/3", "2/3", 0.2429]], "relaxed_in": "vdW-DF2", "starting_structure": "a calculated one from the Materials Project", "before_relaxation": {"space_group": "P-3m1", "cell": {"a": 3.863, "c": 6.2}, "sites": [["Cr", "1a", 0, 0, 0], ["Te", "2d", "1/3", "2/3", 0.2479]]}}, "notes_on_the_results": {"notes": ["Relaxed CrTe₂: space group P-3m1, 3 atoms in the primitive cell, 29.85 Å³ per atom, 5.70 g/cm³", "Neighbours: Cr has 6 Te at 2.79 Å [CrTe₆ octahedron]. Te has 3 Cr at 2.79 Å. The shortest Cr–Cr distance is 3.99 Å.", "The strongest bonds, judged by their lengths, form layers, and the shortest contact between those is Te–Te at 4.05 Å.", "Formation energy: −0.180 eV per atom, from antiferromagnetic bcc Cr (space group Im-3m) and trigonal Te (space group P3_121).", "Magnetism: ferromagnetic, with a net moment of 2.55 μB per formula unit (μ₀M = 0.331 T). The moments within atomic spheres, whose radii are about 0.4 of each atom's shortest bond and so grow with it, are Cr 2.84, Te −0.16 μB.", "This is the lowest state found from 12 collinear starts. On the structure relaxed from parallel spins, rougher runs with fewer k-points give the states these energies in meV per Cr, by the share of Cr–Cr pairs that are opposed: parallel, 0; none at 4.00 Å, all at 6.47 Å and none at 6.92 Å, +5.7; 1/3 at 4.00 Å, none at 6.47 Å and 2/3 at 6.92 Å, +54; 2/3 at 4.00 Å, none at 6.47 Å and 2/3 at 6.92 Å, +70. With each relaxed and with the full k-points, the best other state lies 9.2 meV per Cr higher. The list leaves out further states, from +75 up.", "Band gap (vdW-DF2): none, so it is a metal. The density of states at the Fermi level, averaged over about 0.1 eV, is 0.59 per eV per atom. Its spin polarisation is 37%, in favour of the majority spin."]}, "run_times": {"this_calculation": ["VASP, vdW-DF2 single point, 16 runs (light settings): from 20 s (3 atoms, 320 k-points) to 5.2 min (12 atoms, 80 k-points, spin-polarised) on 16 vCPUs, summing to 22 min.", "The learned potential PET-OMat, finite-difference Hessian to precondition DFT's relaxation, 3 runs: from 7 s (3 atoms) to 10 s (6 atoms) on 4 vCPUs (AMD EPYC), summing to 26 s.", "VASP, vdW-DF2 relaxation, 4 runs (spin-polarised): from 3.5 min (3 atoms, 288 k-points, 5 steps) to 11 min (6 atoms, 845 k-points, 4 steps) on 16 vCPUs (AMD EPYC), summing to 32 min.", "VASP, vdW-DF2 single point with band energies (3 atoms, 1,690 k-points, bands at 173 k-points, spin-polarised): 2.9 min on 16 vCPUs (Intel Xeon).", "Together these used 15 vCPU-hours."]}}